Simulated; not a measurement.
{"formula": "ZnFeGe2O6", "space_group": "C2/c", "property": "magnetic ordering temperature, exchange couplings and magnons", "method": {"name": "r²SCAN+U (U = 2.5 eV on Fe) fit to collinear orders' energies, with a classical Monte Carlo", "program": "The DFT code and UppASD 6.0.2", "known_error": "On oxides and fluorides with a U it was mostly too low, and came within a quarter of the measured ordering temperature for 7 of 9 in our first test but only 1 of 11 in a second, where it gave 0.1 to 2 times the measured one, and it was far too high for a ferromagnetic iodide."}, "notes": ["The couplings are from the energies of collinear orders, with the relaxed crystal held. 14 runs were made, in cells of up to 40 atoms. The k-meshes have 45 to 90 points.", "The magnons are from linear spin-wave theory without anisotropy.", "The Curie–Weiss temperature is much rougher than an ordering temperature, and can have the wrong sign where couplings compete.", "A coupling's neighbours are the number of such pairs that an atom of its first site has, on average.", "With the same couplings, quantum spins S would have mean-field and Curie–Weiss temperatures (S + 1)/S times as large as these classical ones.", "With a U the couplings and magnons may still be too strong. Classical spins order too low, which can hide that in the temperature.", "The remaining notes are on the crystal's structure and ground state.", "In our tests on oxides, the gap in r²SCAN with a U missed measured ones by 0.5 eV on average, and was about as often too wide as too narrow.", "r²SCAN+U can choose the wrong magnetic order, or give one to a crystal that really has none."], "values": {"neel_temperature_K": 20, "mean_field_temperature_K": 39, "curie_weiss_temperature_K": 24, "model_keeps_the_order": true, "magnon_bandwidth_meV": 8.9, "fastest_magnon_speed_km_per_s": 0.87, "slowest_magnon_speed_km_per_s": 0.59, "mean_spins_with_what_they_induce_μB": {"Fe": 4.0}, "chief_couplings": [{"pair": "Fe–Fe", "distance_Å": 3.09, "neighbours": 2, "spins": "parallel", "J_meV": 3.96}, {"pair": "Fe–Fe", "distance_Å": 5.19, "neighbours": 2, "spins": "parallel", "J_meV": 0.1}, {"pair": "Fe–Fe", "distance_Å": 5.81, "neighbours": 2, "spins": "opposed", "J_meV": -0.84}, {"pair": "Fe–Fe", "distance_Å": 6.63, "neighbours": 2, "spins": "opposed", "J_meV": -0.05}, {"pair": "Fe–Fe", "distance_Å": 6.68, "neighbours": 4, "spins": "opposed", "J_meV": -0.03}]}, "structure": {"cell": {"a": 9.756, "b": 9.132, "c": 5.19, "beta": 101.58}, "sites": [["Zn", "4e", 0, 0.2321, 0.25], ["Fe", "4e", 0, 0.592, 0.25], ["Ge", "8f", 0.1986, 0.0927, 0.7786], ["O", "8f", 0.1143, 0.2405, 0.6119], ["O", "8f", 0.119, 0.4081, 0.1428], ["O", "8f", 0.1412, 0.067, 0.0838]], "relaxed_in": "r²SCAN+U (U = 2.5 eV on Fe)", "starting_structure": "a calculated one from the Materials Project"}, "ground_state": {"method": "r²SCAN+U", "program": "dft", "energy_above_hull_meV_per_atom": 26, "magnetic_order": "antiferromagnetic"}, "notes_on_the_results": {"notes": ["They are fitted to E = −Σ J e·e over pairs of unit vectors, so a positive J favours parallel spins. There are 5 couplings, out to 6.7 Å, which take in those of longer bonds. The fit misses the energies by 0.04 meV per spin, where those energies span 9.7 meV per spin.", "All of one atom's couplings add up to: Fe +10.00 meV. In such a sum each counts as positive where it favours this order. In the model, parallel spins lie 1.9 meV per spin above this order, with the structure held.", "In the model this order is stable against every small turn, so no spiral, canting or other order lies lower."]}, "run_times": {"this_property": ["r²SCAN+U single point, 14 runs (spin-polarised): from 16 s (20 atoms, 90 k-points) to 39 s (40 atoms, 48 k-points) on 16 vCPUs (AMD EPYC), summing to 6.9 min.", "UppASD, classical Heisenberg Monte Carlo temperature scan with the model's ground state and spin waves (4 spins and 24 couplings per cell, supercells of some thousands of spins): 24 s on 16 vCPUs (AMD EPYC).", "Together these used 1.9 vCPU-hours."]}}